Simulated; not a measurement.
{"formula": "ScFeAl", "space_group": "Amm2", "property": "magnetic moments under pressure", "method": {"name": "r²SCAN, from cells of slightly less and more volume with the shape and atoms relaxed, at 0 K", "program": "dft", "known_error": "In our tests of r²SCAN on three strongly magnetic metals, the net moment's fall with pressure was within 12% of the measured one in two of them, but three times too small in YFe₂, and in 29 crystals whose d ln m/d ln V was 1 or more, another meta-GGA found no magnetic order in half, and typically differed by a factor of two in the rest."}, "notes": ["The remaining notes are on the crystal's structure and ground state.", "r²SCAN puts the magnetic metals Cr, Fe and Co too low in energy beside many of their compounds, so one that has been made can seem unstable, most of all where that element is among its competing phases.", "r²SCAN can give a metal moments that are too large, or that the real one lacks, and can choose the wrong order."], "structure": {"cell": {"a": 8.438, "b": 5.202, "c": 8.866}, "sites": [["Sc", "4c", 0.176, 0, 0], ["Sc", "4c", 0.303, 0, 0.3369], ["Fe", "2a", 0, 0, 0.4978], ["Fe", "2b", 0.5, 0, 0.8374], ["Fe", "4d", 0, 0.2341, 0.2552], ["Al", "4c", 0.239, 0, 0.6767], ["Al", "4e", 0.5, 0.2463, 0.0823]], "relaxed_in": "r²SCAN", "starting_structure": "a calculated one from the Materials Project"}, "values": {"log_moment_slope_with_log_volume": 1.12, "hydrostatic_bulk_modulus_GPa": 102}, "ground_state": {"method": "r²SCAN", "program": "dft", "energy_above_hull_meV_per_atom": 1, "magnetic_order": "ferromagnetic"}, "notes_on_the_results": {"notes": ["With 2% less and more volume (steps of 0.02 in ln V), and the shape and atoms relaxed, in the same magnetic order, the pressure changes by +2.12 and −1.96 GPa, which is a bulk modulus of 102 GPa. Each 1% of volume changes a by 0.35%, b by 0.32% and c by 0.32%.", "The integral of the spin density's size, which is 1.14 μB per atom, changes by −2.27% when squeezed and by +2.22% when stretched, so d ln m/d ln V is 1.12. The net moment changes by −0.022 and +0.021 μB per formula unit."]}, "run_times": {"this_property": ["r²SCAN relaxation in a fixed cell, 6 runs (12 atoms, 500 k-points, spin-polarised): from 44 s (2 steps) to 77 s (4 steps) on 16 vCPUs, summing to 6.4 min."]}}